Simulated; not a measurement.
{"conductor": "RuSi (CsCl type)", "space_group": "Pm-3m (221)", "shape": "a free-standing (110) film", "atoms_in_the_bare_cut's_repeat": "Ru4Si4", "nominal_thickness_nm_at_r²SCAN's_lattice": 0.82, "series": ["The (110) films of RuSi (CsCl type)"], "about": "The ballistic conductance counts the channels that are open along the current, with the atoms at rest. It's the most that this perfect periodic structure could pass, with ideal contacts, and isn't a resistivity: a real line conducts far less once it's longer than a mean free path, and roughness can scatter its surface's states most.", "method": "Plane-wave PAW DFT in VASP, in r²SCAN, PBEsol, RPBE and PBEsol+SOC, at 450 eV, with the datasets Si and Ru_pv, about 15 Å of vacuum and no dipole correction. The structure is r²SCAN's, and in PBEsol and RPBE it's scaled evenly to that method's own bulk volume, without being relaxed again. PBEsol+SOC adds spin–orbit coupling to PBEsol's converged potential, without further self-consistency. The self-consistent run, which gives the work function, has a Gaussian smearing of 0.06 eV, and k-points that span 60 Å or more. In its fixed potential we took the bands and their slopes at 973 k-points in r²SCAN, on a mesh that is 2 times as fine near the Fermi level. Our own script then continued each level linearly across its cell of that mesh, found the chemical potential at 300 K, and averaged the number of open channels over the electrons' energies. The bulk's values are calculated likewise, along the same direction. The nominal thickness is that of a layer that holds the conductor's atoms at the bulk's mean volume for an atom. The excess energy is at 0 K, over as much of the bulk crystal as its atoms make. 1 fΩ m² is 10⁻¹⁵ Ω m², and one quantum is 77.5 µS.", "structure_found_by": "It's a flat cut through the crystal. It keeps r²SCAN's bulk lattice along its plane, in the shortest repeat. PBEsol relaxed all its atoms, both as cut and from a shaken start with no symmetry. The shaken one ended 0.023 eV lower, and r²SCAN then relaxed that. Longer repeats and other packings weren't searched, so it needn't be the lowest form, and a real film might reconstruct or break up. r²SCAN's relaxation has 0.1 eV of smearing, and k-points that span 40 Å or more. With those it also tried a start with parallel moments and one with mixed signs. No moment of 0.1 μB stayed that lowers the cell by 3 meV, so the final runs start with no spin.", "tests": "Our sums gave free electrons' exact conductance within 1% in one, two and three dimensions, but they can miscount at a node or a small gap, usually upwards, unless the mesh there is very fine. Several metals' bulk conductances are within about 1% of those that a second code, our DFT code, gave by another method, and CoSi's and CuAl2's within 3%. A finer mesh moved most tested bulks' by at most about 1%. In seven films, of Cu, Ru, Mo, NiAl, MoP, CoSi and NbAs, a cutoff of 600 eV, 5 Å more vacuum, denser k-points or a finer mesh for the bands moved r²SCAN's conductance by at most 1.1%, its excess energy by 0.4% and its work function by 0.03 eV (0.7%). ", "lab_check": "The conductance hasn't been checked against measurements. The work functions missed our check, on 24 clean faces of ten elements, in films of 1.5 nm or more, against Derry, Kern and Worth's recommended values (as arXiv:1902.07811 quotes them). On average r²SCAN's were 0.28 eV (5.9%) off, PBEsol's 0.20 eV (4.2%) and RPBE's 0.41 eV (8.7%), mostly too low, where our mark was 5%. Their changes between faces were 38 to 43% off, against a mark of 35%, though about 89% had the right sign.", "results": {"r²SCAN": {"ballistic_conductance_along": {"[001]": {"in_quanta_of_2e2_over_h_per_nm_of_width": 8.66, "per_area_of_the_cross_section_per_fOhm_m2": 0.814, "the_bulk's_per_fOhm_m2": 0.433, "over_the_bulk's": 1.88, "quanta_with_the_chemical_potential_shifted_by_eV": {"-0.2": 8.05, "-0.1": 8.29, "+0.1": 8.54, "+0.2": 8.27}, "conductivity_over_the_bulk's_if_all_states_had_one_lifetime": 1.17}, "[1-10]": {"in_quanta_of_2e2_over_h_per_nm_of_width": 6.65, "per_area_of_the_cross_section_per_fOhm_m2": 0.625, "the_bulk's_per_fOhm_m2": 0.431, "over_the_bulk's": 1.45, "quanta_with_the_chemical_potential_shifted_by_eV": {"-0.2": 6.75, "-0.1": 6.79, "+0.1": 6.27, "+0.2": 5.96}, "conductivity_over_the_bulk's_if_all_states_had_one_lifetime": 0.862}}, "density_of_states_at_the_chemical_potential_per_eV_and_atom_of_the_conductor": 0.353, "the_bulk's_density_of_states": 0.118, "work_function_eV": 4.93, "excess_energy_eV_per_atom": 0.323, "excess_energy_per_nominal_surface_J_m2": 1.72}, "PBEsol": {"lengths_scaled_by": 0.9982, "ballistic_conductance_along": {"[001]": {"in_quanta_of_2e2_over_h_per_nm_of_width": 8.83, "per_area_of_the_cross_section_per_fOhm_m2": 0.831, "the_bulk's_per_fOhm_m2": 0.455, "over_the_bulk's": 1.83, "quanta_with_the_chemical_potential_shifted_by_eV": {"-0.2": 8.28, "-0.1": 8.55, "+0.1": 8.57, "+0.2": 8.4}, "conductivity_over_the_bulk's_if_all_states_had_one_lifetime": 1.12}, "[1-10]": {"in_quanta_of_2e2_over_h_per_nm_of_width": 6.58, "per_area_of_the_cross_section_per_fOhm_m2": 0.619, "the_bulk's_per_fOhm_m2": 0.451, "over_the_bulk's": 1.37, "quanta_with_the_chemical_potential_shifted_by_eV": {"-0.2": 6.83, "-0.1": 6.85, "+0.1": 6.21, "+0.2": 5.82}, "conductivity_over_the_bulk's_if_all_states_had_one_lifetime": 0.807}}, "density_of_states_at_the_chemical_potential_per_eV_and_atom_of_the_conductor": 0.376, "the_bulk's_density_of_states": 0.129, "work_function_eV": 5.01, "excess_energy_eV_per_atom": 0.365, "excess_energy_per_nominal_surface_J_m2": 1.95}, "RPBE": {"lengths_scaled_by": 1.011, "ballistic_conductance_along": {"[001]": {"in_quanta_of_2e2_over_h_per_nm_of_width": 8.58, "per_area_of_the_cross_section_per_fOhm_m2": 0.798, "the_bulk's_per_fOhm_m2": 0.444, "over_the_bulk's": 1.8, "quanta_with_the_chemical_potential_shifted_by_eV": {"-0.2": 8.01, "-0.1": 8.2, "+0.1": 8.52, "+0.2": 8.43}, "conductivity_over_the_bulk's_if_all_states_had_one_lifetime": 1.08}, "[1-10]": {"in_quanta_of_2e2_over_h_per_nm_of_width": 6.65, "per_area_of_the_cross_section_per_fOhm_m2": 0.618, "the_bulk's_per_fOhm_m2": 0.441, "over_the_bulk's": 1.4, "quanta_with_the_chemical_potential_shifted_by_eV": {"-0.2": 6.75, "-0.1": 6.8, "+0.1": 6.2, "+0.2": 5.81}, "conductivity_over_the_bulk's_if_all_states_had_one_lifetime": 0.806}}, "density_of_states_at_the_chemical_potential_per_eV_and_atom_of_the_conductor": 0.403, "the_bulk's_density_of_states": 0.135, "work_function_eV": 4.77, "excess_energy_eV_per_atom": 0.283, "excess_energy_per_nominal_surface_J_m2": 1.47}, "PBEsol+SOC": {"lengths_scaled_by": 0.9982, "ballistic_conductance_along": {"[001]": {"in_quanta_of_2e2_over_h_per_nm_of_width": 8.81, "per_area_of_the_cross_section_per_fOhm_m2": 0.829, "the_bulk's_per_fOhm_m2": 0.439, "over_the_bulk's": 1.89, "quanta_with_the_chemical_potential_shifted_by_eV": {"-0.2": 8.19, "-0.1": 8.47, "+0.1": 8.55, "+0.2": 8.31}, "conductivity_over_the_bulk's_if_all_states_had_one_lifetime": 1.18}, "[1-10]": {"in_quanta_of_2e2_over_h_per_nm_of_width": 6.18, "per_area_of_the_cross_section_per_fOhm_m2": 0.582, "the_bulk's_per_fOhm_m2": 0.431, "over_the_bulk's": 1.35, "quanta_with_the_chemical_potential_shifted_by_eV": {"-0.2": 6.54, "-0.1": 6.58, "+0.1": 5.82, "+0.2": 5.38}, "conductivity_over_the_bulk's_if_all_states_had_one_lifetime": 0.812}}, "density_of_states_at_the_chemical_potential_per_eV_and_atom_of_the_conductor": 0.377, "the_bulk's_density_of_states": 0.129}}, "agreement_on_the_conductance_per_area": {"[001]": {"range_across_methods_as_percent_of_their_mean": 4, "it_is": "above the bulk's in every method"}, "[1-10]": {"range_across_methods_as_percent_of_their_mean": 7, "it_is": "above the bulk's in every method"}}, "inside_the_film": {"about": "In r²SCAN. The shares of the conductance along [001] weigh each state by its projections on the atoms' spheres, which favour d orbitals.", "layers": 4, "spacings_of_the_top_layers_in_the_bulk_and_here_A": [[2.062, 2.033], [2.062, 2.049], [2.062, 2.033]], "percent_of_the_conductance_by_layer_from_the_top": [["RuSi", 33.1], ["RuSi", 16.9], ["RuSi", 16.9], ["RuSi", 33.1]]}, "structure_in_r²SCAN": {"repeat_A": [[2.9158, 0.0, 0.0], [0.0, 4.1235, 0.0]], "currents'_directions": {"[001]": [1.0, 0.0, 0.0], "[1-10]": [0.0, 1.0, 0.0]}, "atoms_A": [["Ru", 2.9, 0.011, 7.569], ["Si", 1.455, 2.073, 7.455], ["Ru", 3.023, 2.073, 9.59], ["Si", 1.471, 0.012, 9.5], ["Ru", 2.831, 0.012, 11.548], ["Si", 1.467, 2.074, 11.639], ["Ru", 2.955, 2.074, 13.569], ["Si", 1.483, 0.013, 13.684]]}, "run_times": ["r²SCAN relaxation of a bulk crystal, in VASP, 2 runs (2 atoms): 12 to 34 s each on 16 vCPUs (AMD EPYC).", "r²SCAN bands of a bulk crystal, in VASP (2 atoms): 191 s on 16 vCPUs (AMD EPYC).", "PBEsol relaxation of a bulk crystal, in VASP, 2 runs (2 atoms): 7 to 14 s each on 16 vCPUs (Intel Xeon).", "PBEsol bands of a bulk crystal, in VASP (2 atoms): 105 s on 16 vCPUs (Intel Xeon).", "RPBE relaxation of a bulk crystal, in VASP, 2 runs (2 atoms): 9 to 11 s each on 16 vCPUs (AMD EPYC).", "RPBE bands of a bulk crystal, in VASP (2 atoms): 84 s on 16 vCPUs (Intel Xeon).", "PBEsol bands with spin–orbit coupling of a bulk crystal, in VASP (2 atoms): 659 s on 16 vCPUs (AMD EPYC).", "PBEsol relaxation of a film, in VASP, 2 runs (8 atoms): 93 to 267 s each on 16 vCPUs (AMD EPYC).", "r²SCAN relaxation of a film, in VASP (8 atoms): 515 s on 16 vCPUs (AMD EPYC).", "r²SCAN single point of a film, in VASP, 2 runs (8 atoms): 351 to 494 s each on 16 vCPUs (AMD EPYC).", "r²SCAN bands of a film, in VASP (8 atoms): 3,971 s on 16 vCPUs (AMD EPYC).", "r²SCAN single point of a bulk crystal, in VASP (2 atoms): 185 s on 16 vCPUs (AMD EPYC).", "PBEsol bands of a film, in VASP (8 atoms): 1,391 s on 16 vCPUs (AMD EPYC).", "PBEsol single point of a bulk crystal, in VASP (2 atoms): 39 s on 16 vCPUs (AMD EPYC).", "RPBE bands of a film, in VASP (8 atoms): 1,341 s on 16 vCPUs (AMD EPYC).", "RPBE single point of a bulk crystal, in VASP (2 atoms): 36 s on 16 vCPUs (AMD EPYC).", "PBEsol bands with spin–orbit coupling of a film, in VASP (8 atoms): 5,374 s on 16 vCPUs (AMD EPYC)."]}